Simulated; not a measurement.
{"what": "One Ar atom of 50 eV hits Si(100)-(2×1), with one F on each dimer atom, at 55° from the normal, as an ion from a plasma would", "aimed_at": "point 2 of an evenly scattered sequence, travelling at 36° from the x axis", "series": "Other records change one of the energy, the projectile, the angle, the aim and the surface.", "method": "Born–Oppenheimer dynamics on r²SCAN forces from plane-wave PAW DFT in VASP, at a cutoff of 400 eV, with the PAW files Si_GW, H_GW, F_GW_new and Ar_GW, the Γ point, Gaussian smearing of 0.08 eV and no dipole correction. Our script moved the atoms by velocity Verlet, with a varying time step. The slab was relaxed in r²SCAN, to forces of 0.02 eV/Å, and starts at rest, with no thermal or zero-point motion. The Ar arrives as a neutral atom with 50 eV far from the surface, and stands for an ion that has been neutralised on its way in. The atoms at the slab's back are on weak springs, with friction and a mass of at least 16 daltons, so that they take up the shock as a deep solid would. Atoms over 6.1 Å to the side of the first contact have a weaker friction, which takes up what would have spread sideways, unless the projectile has touched them or they're off their sites. Spin-polarised states are tried as atoms come loose. They're also tried every 70 steps while a bond is broken. From 156 fs on, up to 32 more trials come every four steps while a recoil of B, C, N, O, S, Se, Mo or W that has been torn from its bonds has no moment, or has come back with a high spin (when a lower one is tried), and up to 20 of them every ten steps while a bond is broken and there's no spin. A torn recoil counts as loose. If a trial's state is lower, and the atom or group that gains the moment is loose, that gets the difference back as motion, having been pulled back by too high a state. Otherwise the difference is lost. Whatever comes clear of the slab is taken out of the cell, and its energy is corrected for the rest of its way by calculating it and the slab apart. The run ends 60 fs after the last atom had 1 eV or was on its way out, or at a limit of time or steps. It goes on for up to 510 fs after the hardest collision while a halogen, or a projectile heavier than He, is driven in and most of the energy is potential, since it may then rebound. If a bond has changed, an atom other than H is over 2 Å from its place, or the slab has gained or lost an atom, it's then relaxed with its back held, which is a sudden quench.", "surface": "The slab was cut from the bulk crystal, with 7 atomic layers and an H-capped back. The lowest 2 layers and their H are held. For this impact it was repeated sideways, to 2 times the area and thickened by 2.7 Å of its crystal. The cell is Si₁₄₄F₁₆H₃₂, over 236 Å², and 13.2 Å thick. Here only 64 atoms count as its back, and the rest are free.", "known_errors": "This is one trajectory, and no yield or mean. The first collision changes smoothly with the aim and the energy, but what leaves and what damage stays can change wholly with a shift of a few tenths of an Å, as a real surface's vibrations would bring. The surface is undamaged, where one under a plasma is soon disordered. The electrons stay in their ground state, so an ion's neutralisation energy and any heating of the electrons are left out. Along the part of its path that lies no more than 1 Å outside the slab, Lindhard and Scharff's formula puts the projectile's loss to them at 1.6 eV (3% of its energy), which is only a rough guide for so slow an atom. The usual cells' sizes and frictions were tested with the learned potential NEP89 and a ZBL repulsion, on 780 impacts of Ar at 25 to 75 eV on 13 surfaces, against cells of about 800 to 1,500 atoms, which for the amorphous ones were wider but no deeper. The projectile's fate was the same in 97%, and the energy that it kept differed by a mean 0.4% of the impact's. Where either cell lost an atom off its top, both lost as many in about 70%. The counts of broken bonds differed by 28% of their mean. This sort of impact hasn't been checked against measurements.", "depths": "Depths count down from the host's top, which is the highest atom of its own elements in the slab at rest, outside any loose molecule, and are negative above that. Bonds are judged by distance.", "first_atoms_near_the_line_of_flight_in_r²SCAN": [{"atom": "F", "depth_Å": -1.52, "off_the_line_by_Å": 0.15, "bonded_to": "1 Si", "its_shortest_bond_Å": 1.61, "Bader_charge_e": -0.84}, {"atom": "Si", "depth_Å": 0.0, "off_the_line_by_Å": 1.54, "bonded_to": "3 Si and 1 F", "its_shortest_bond_Å": 1.61, "Bader_charge_e": 0.89}, {"atom": "Si", "depth_Å": 1.19, "off_the_line_by_Å": 1.28, "bonded_to": "4 Si", "its_shortest_bond_Å": 2.35}, {"atom": "Si", "depth_Å": 0.0, "off_the_line_by_Å": 1.44, "bonded_to": "3 Si and 1 F", "its_shortest_bond_Å": 1.61, "Bader_charge_e": 0.89}], "outcome_in_r²SCAN": "The Ar is reflected, and keeps 2.04 eV (4.1% of its energy). Knocked off the top: F and F. Once relaxed, the slab's remaining atoms are within 0.2 Å of their places, and no bond between them is broken or new.", "the_trajectory_in_r²SCAN": {"fs": 379, "steps": 256, "the_projectile's_greatest_depth_Å": -1.81, "its_closest_approaches_Å": {"F": 1.31, "Si": 2.35}, "falls_to_a_lower_electronic_state": ["0.09 eV at 118 fs, of which 0.04 went back into motion", "0.02 eV at 247 fs"], "what_came_clear": [{"what": "F", "through": "the top", "clear_after_fs": 177, "from_depths_Å": [-1.5], "kinetic_energy_far_away_eV": 7.51, "degrees_from_the_normal": 58, "cost_of_the_rest_of_its_way_when_taken_out_eV": 0.29}, {"what": "F", "through": "the top", "clear_after_fs": 181, "from_depths_Å": [-1.5], "kinetic_energy_far_away_eV": 3.12, "degrees_from_the_normal": 67, "cost_of_the_rest_of_its_way_when_taken_out_eV": 0.41}, {"what": "Ar", "through": "the top", "clear_after_fs": 319, "kinetic_energy_far_away_eV": 2.04, "degrees_from_the_normal": 51, "turned_by_degrees": 78, "cost_of_the_rest_of_its_way_when_taken_out_eV": 0.01}], "greatest_kinetic_energy_of_one_of_the_slab's_atoms_eV": {"Si": {"in_the_trajectory": 6.5, "from_a_head-on_collision_of_two_free_atoms": 48.48}, "F": {"in_the_trajectory": 37.92, "from_a_head-on_collision_of_two_free_atoms": 43.68}}, "where_the_energy_is_at_the_end_eV": {"the_motion_of_all_that_left": 12.67, "the_motion_of_all_that_stayed": 6.5, "potential_energy": 20.57, "taken_up_by_friction": 10.51, "lost_in_changes_of_electronic_state": 0.07, "lost_by_the_total's_error": -0.33}, "some_steps": {"columns": ["fs", "the projectile's depth, Å", "its kinetic energy, eV", "its nearest atom, Å", "the slab's kinetic energy, eV", "the potential energy, eV"], "rows": [[0.8, -4.69, 50.01, "F 3.25", 0.0, -0.01], [5.0, -4.32, 49.97, "F 2.85", 0.0, 0.03], [9.2, -3.94, 49.85, "F 2.54", 0.0, 0.17], [13.4, -3.58, 49.68, "F 2.39", 0.01, 0.34], [17.6, -3.21, 49.63, "F 2.43", 0.03, 0.38], [21.8, -2.85, 48.69, "F 2.11", 0.06, 1.27], [26.1, -2.5, 39.84, "F 1.54", 1.09, 9.07], [30.3, -2.24, 21.5, "F 1.31", 10.65, 17.94], [65.6, -1.91, 5.92, "F 2.76", 29.48, 14.71], [132.3, -1.81, 3.44, "F 2.29", 21.46, 23.67], [223.1, -2.35, 1.93, "F 2.34", 9.88, 22.95], [307.1, -3.97, 2.06, "F 3.39", 7.85, 21.75], [349.1, null, null, null, 7.47, 20.58]]}}, "the_hardest_collision": {"about": "The step with the greatest force on the projectile, before anything had left. Its potential energy counts from the slab at rest and the projectile far away, and is a single point in each method on r²SCAN's structures. ", "fs": 30.3, "depth_Å": -2.24, "nearest_atom": "F", "distance_Å": 1.31, "r²SCAN_force_eV_per_Å": 44.7, "the_projectile's_kinetic_energy_eV": 21.5, "potential_energy_eV": {"r²SCAN": 17.94, "r²SCAN+rVV10": 17.8, "PBEsol": 17.03, "RPBE": 18.15}, "the_methods'_spread": "1.12 eV, which is 2% of the impact's energy"}, "afterwards": {"about": "The slab was relaxed in r²SCAN to forces of 0.06 eV/Å, which can leave a few tenths of an eV of strain. The lasting energy is that of this slab, and of each atom or group that was taken out, relaxed and at rest, over the untouched slab's and the free projectile's. The other methods' are single points on r²SCAN's structures. One k-point couples the damage to its periodic images, so each method's value includes +0.04 eV, by which a shifted 2×2 mesh changes r²SCAN's on the same structures.", "lasting_energy_eV (negative is downhill)": {"r²SCAN": 11.4, "r²SCAN+rVV10": 11.48, "PBEsol": 12.11, "RPBE": 10.99}, "methods_on_its_sign": "they agree", "starting_places_with_no_like_atom_within_1_Å": "2 F"}, "starting_structure": {"about": "36 atoms at and beneath the first contact, relaxed in r²SCAN. All places are in Cartesian Å, with x and y from the aim, and z from the host's top. The line of flight crosses x = y = 0 at z = 3.50.", "cell": [[10.872, 10.872, 0.0], [-10.872, 10.872, 0.0], [0.0, 0.0, 27.2]], "r²SCAN_gap_on_these_k-points_eV": 1.16, "atoms": ["F 2.07 1.61 1.52", "F -0.65 -1.11 1.52", "F 4.79 4.33 1.52", "F -0.40 4.08 1.51", "F -3.12 1.36 1.51", "F 5.03 -1.35 1.51", "F 2.32 -4.07 1.51", "Si 1.69 1.99 0.00", "Si -1.03 -0.73 0.00", "Si -0.02 3.70 0.00", "Si -2.74 0.98 0.00", "Si 5.42 -1.74 0.00", "Si 2.70 -4.45 0.00", "Si 4.41 4.71 0.00", "Si 0.78 0.18 -1.19", "Si 3.50 2.90 -1.19", "Si -1.94 -2.53 -1.19", "Si -1.82 2.79 -1.20", "Si 3.61 -2.65 -1.20", "Si 0.90 5.51 -1.20", "Si -4.54 0.07 -1.20", "Si 6.33 0.07 -1.20", "Si 0.90 -5.37 -1.20", "Si 2.20 -1.23 -2.46", "Si 4.91 1.49 -2.46", "Si -0.52 -3.95 -2.46", "Si -3.24 4.21 -2.46", "Si -0.52 1.48 -2.67", "Si 2.20 4.20 -2.67", "Si -3.24 -1.23 -2.67", "Si 3.56 0.13 -3.85", "Si 0.84 -2.59 -3.85", "Si 0.84 2.84 -4.00", "Si -1.88 0.12 -4.00", "Si 2.23 1.46 -5.28", "Si -0.49 -1.26 -5.28"]}, "run_times": ["r²SCAN relaxation in VASP (192 atoms): 1,748 s on 32 vCPUs (AMD EPYC).", "single points of a free atom or molecule in VASP, in several spin states (r²SCAN), 2 runs (1 atoms): 32 to 80 s each on 16 vCPUs (AMD EPYC).", "a leg of a r²SCAN trajectory in VASP, 13 runs (193 atoms): 6,780 to 36,700 s each on 32 vCPUs (AMD EPYC, Intel Xeon).", "single points in VASP (r²SCAN, r²SCAN+rVV10, PBEsol, RPBE), 3 runs (190 to 193 atoms): 603 to 1,355 s each on 32 vCPUs (AMD EPYC, Intel Xeon).", "single points of a free atom or molecule in VASP, in several spin states (r²SCAN, r²SCAN+rVV10, PBEsol, RPBE), 2 runs (1 atoms): 54 to 267 s each on 16 vCPUs (AMD EPYC).", "r²SCAN relaxation in VASP, after an impact (190 atoms): 9,537 s on 32 vCPUs (Intel Xeon).", "single point in VASP (r²SCAN), 2 runs (190 to 192 atoms): 1,005 to 1,432 s each on 32 vCPUs (AMD EPYC, Intel Xeon).", "r²SCAN single point in VASP, with Bader's charges by critic2 (192 atoms): 302 s on 32 vCPUs (Intel Xeon)."]}